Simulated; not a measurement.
{"formula": "La3Co2Sn7", "space_group": "Cmmm", "property": "electron–phonon coupling and superconductivity", "method": {"name": "An attempt at harmonic phonons and their coupling to the electrons by linear response in r²SCAN, without spin–orbit coupling, and then at the isotropic Eliashberg equations, with an assumed μ* of 0.13, the conventional value (arXiv:cond-mat/9604124), which we take at the phonons' root mean square energy", "program": "dft", "known_error": "In our tests on 39 superconductors it gave 0.3 to 5.5 times the measured transition temperature, and typically 1.3 times, on 20 its λ was typically 1.5 times the value inferred from experiment, and a few metals that hardly superconduct, or don't, got transitions of up to 12 K."}, "notes": ["Spin fluctuations are left out, and if they are strong here they would lower the transition, or remove it.", "The remaining notes are on the crystal's structure and ground state.", "r²SCAN puts the magnetic metals Cr, Fe and Co too low in energy beside many of their compounds, so one that has been made can seem unstable, most of all where that element is among its competing phases."], "caution": "Some of these results are doubtful; see the notes after them.", "structure": {"cell": {"a": 4.62, "b": 27.691, "c": 4.639}, "sites": [["La", "2a", 0, 0, 0], ["La", "4j", 0, 0.3152, 0.5], ["Co", "4i", 0, 0.1271, 0], ["Sn", "2c", 0.5, 0, 0.5], ["Sn", "4i", 0, 0.2174, 0], ["Sn", "4i", 0, 0.4094, 0], ["Sn", "4j", 0, 0.0907, 0.5]], "relaxed_in": "r²SCAN", "starting_structure": "a measured one from the Crystallography Open Database"}, "values": {"electron_phonon_coupling_lambda": null, "superconducting_temperature_K": null}, "ground_state": {"method": "r²SCAN", "program": "dft", "energy_above_hull_meV_per_atom": 4, "magnetic_order": "ferromagnetic"}, "notes_on_the_results": {"notes": ["No value is given. The ground state has moments, which a run in PBEsol didn't keep, and this calculation is of the crystal without them.", "The run's numbers follow all the same. They may be far off.", "The DFT code relaxed the crystal again in r²SCAN, where its volume is 0.4% smaller. Linear response gave its harmonic phonons and their coupling to the electrons, on a mesh that stands for a supercell 14 Å wide. The electrons' smearing of 0.4 eV, with which the phonons were calculated, can hide a weak charge-density wave. For the sums over the Fermi surface, the phonons and their coupling were interpolated onto a much denser mesh.", "Coupling: λ = 0.56, with 0.61 states per eV per atom at r²SCAN's Fermi level. The phonons that couple have a logarithmic mean of 9.5 meV and a root mean square of 12.3 meV, so λ⟨ω²⟩ = 84 meV². That product goes inversely as the mass of the atoms that move, so it weighs light atoms most, and compares the strength of scattering only between crystals of like masses. The highest phonon is 30.7 meV.", "Phonons under 9.3 meV give half of λ. By wavevector, the 47% of the zone that couples most strongly gives half. The three lowest of the 36 branches give 27%. By the atoms that move, La gives 0.13, Co gives 0.05 and Sn gives 0.37.", "Transition: the isotropic Eliashberg equations give 1.2 K with an assumed repulsion of μ* = 0.13 at the phonons' root mean square energy, 1.8 K with 0.10 and 0.68 K with 0.16. McMillan's formula gives 1.3 K, and Allen and Dynes's 1.4 K.", "The anisotropic equations, which let the gap vary over the Fermi surface as it can in a clean crystal, and follow the density of states away from the Fermi level, give 1.4 K. At a quarter of that temperature, the middle 90% of the states at the Fermi level have gaps of 0.13 to 0.26 meV, a spread of 66% of their mean.", "The coupling makes the electrons 1 + λ = 1.56 times as heavy, and with that their heat capacity over the temperature is γ = 26.71 mJ/(mol K²) per formula unit. The bands alone give a plasma energy of E = 3.3 eV and a Fermi speed of v = 0.41 × 10⁶ m/s, in the mean over directions. Without defects, the London penetration depth is then ħc√(1 + λ)/E = 75 nm. Mitrović's fit gives a superconducting gap of Δ = 0.176 meV for the isotropic transition, and so a coherence length of ħv/(πΔ(1 + λ)) = 311 nm.", "With an eighth of the points on the mesh for the Fermi surface, λ comes out 2% lower, and the transition 0.1 K lower. The full mesh's density of states is within 3% of the converged one. The phonons' own mesh wasn't refined. The phonons were calculated directly at none of the wavevectors that would double the primitive cell, so an instability there could be missed.", "The remaining notes are on the crystal's structure and ground state.", "DFT often gives a metal weak moments that the real one lacks, so this one's may not be real."]}, "run_times": {"this_property": ["r²SCAN single point (12 atoms, 30 k-points): 14 s on 4 vCPUs (Intel Xeon).", "r²SCAN single point (12 atoms, 432 k-points): 17 s on 16 vCPUs (Intel Xeon).", "r²SCAN relaxation (12 atoms, 120 k-points, 5 steps): 18 s on 16 vCPUs (Intel Xeon).", "r²SCAN DFPT electron–phonon coupling with its ground state, Boltzmann resistivity and Eliashberg equations (12 atoms, 72 k-points, 9-point q-mesh, 1,944-point fine k- and q-mesh): 46 min on 60 vCPUs (Intel Xeon).", "Together these used 47 vCPU-hours."]}}